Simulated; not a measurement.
{"formula": "Ba16Re6O37", "space_group": "C2/m", "property": "spin–orbit splittings at the band edges", "method": {"name": "r²SCAN with spin–orbit coupling", "program": "dft", "known_error": "In our tests on 11 semiconductors with no atom heavier than tellurium, r²SCAN's split-off energies were typically 5% under the measured ones (in Carrier and Wei, arXiv:cond-mat/0403409), while its gaps are usually too narrow, and its spin splittings have had only one test against measurement (Sakano et al., arXiv:1205.3005)."}, "notes": ["The bands, and so the gap, were made self-consistent with spin–orbit coupling, with no atom moved.", "The crystal has an inversion, which with time reversal keeps every level twofold, so no band's spins are split.", "Coordinates of k are in the reciprocal axes of the conventional cell.", "The remaining notes are on the crystal's structure and ground state.", "The gap in r²SCAN is typically 20 to 30% too narrow, by our tests."], "structure": {"cell": {"a": 20.68, "b": 5.887, "c": 15.692, "beta": 93.76}, "sites": [["Ba", "2a", 0, 0, 0], ["Ba", "2c", 0, 0, 0.5], ["Ba", "4i", 0.0929, 0, 0.2988], ["Ba", "4i", 0.1816, 0, 0.5439], ["Ba", "4i", 0.2321, 0, 0.8984], ["Ba", "4i", 0.2683, 0, 0.298], ["Ba", "4i", 0.3943, 0, 0.103], ["Ba", "4i", 0.4173, 0, 0.8546], ["Ba", "4i", 0.4578, 0, 0.3619], ["Re", "4i", 0.0797, 0, 0.7637], ["Re", "4i", 0.1731, 0, 0.1069], ["Re", "4i", 0.3589, 0, 0.5747], ["O", "2b", 0, 0.5, 0], ["O", "4i", 0.071, 0, 0.6413], ["O", "4i", 0.0845, 0, 0.1286], ["O", "4i", 0.0904, 0, 0.8812], ["O", "4i", 0.2622, 0, 0.0956], ["O", "4i", 0.3409, 0, 0.4534], ["O", "4i", 0.3932, 0, 0.6842], ["O", "8j", 0.0159, 0.2285, 0.7646], ["O", "8j", 0.0789, 0.2705, 0.4456], ["O", "8j", 0.1432, 0.2273, 0.7586], ["O", "8j", 0.1601, 0.2324, 0.028], ["O", "8j", 0.1851, 0.2229, 0.1948], ["O", "8j", 0.2026, 0.2745, 0.4099]], "relaxed_in": "r²SCAN", "starting_structure": "a calculated one from the Materials Project"}, "values": {"r²SCAN_gap_without_the_coupling_eV": 1.69, "r²SCAN_gap_with_the_coupling_eV": 1.66, "valence_top_at": "Γ", "conduction_bottom_at": "zone-boundary point k = (1, 0, 0)", "valence_spin_splitting_meV": 0, "valence_spin_splitting_coefficient_α_eV_Å": 0, "conduction_spin_splitting_meV": 0, "conduction_spin_splitting_coefficient_α_eV_Å": 0}, "ground_state": {"method": "r²SCAN", "program": "dft", "energy_above_hull_meV_per_atom": 0, "magnetic_order": "none"}, "notes_on_the_results": {"notes": ["Without the coupling, the valence edge at the zone-boundary point k = (0, 0, 0.5) has three levels within 265 meV. With it, the second pair of levels there lies 204 meV lower than the first, and the third 266 meV lower. The closest fit to one threefold level has a split-off energy of 19 meV. That doesn't count as a value, since unrelated levels can fit so small an energy by chance.", "Without the coupling, the conduction edge isn't a threefold level that lies clear of the other bands, so it gets no split-off energy."]}, "run_times": {"this_property": ["r²SCAN+SOC single point with band energies (59 atoms, 15 k-points, with a search for the band edges over many further k-points): 85 s on 16 vCPUs (AMD EPYC)."]}}